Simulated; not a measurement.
{"material": "amorphous Zr₆₇Y₃₃ oxide", "family": "amorphous high-κ oxides", "design": {"base": "Zr", "second": "Y", "second_percent": 33, "third": null, "third_percent": 0, "fourth": null, "fourth_percent": 0, "nitrogen": 0}, "nominal_atomic_percent": {"O": 64.73, "Y": 11.64, "Zr": 23.63}, "method": "One cell of this glass, which learned potentials quenched from the melt and DFT then relaxed. One cell's values scatter about the glass's. Springs kept the hot anions from pairing. So fast a quench leaves more disorder than a real glass has, and the composition may really crystallise or unmix. VASP then calculated the cells in r²SCAN+rVV10 at one k-point, without spin. A cell counts as relaxed if no force is over 0.15 eV/Å. A learned potential proposes how the ions follow a strain or a field, and directions in which it slides are pinned. That can leave one cell's modulus a fifth too high. The moduli are Voigt's averages, an upper bound. Neighbours are counted within 1.32 times the cation's usual distance to its three nearest anions, and their means are over the cations. The mean bond length averages each kind of bond's median. The formation energy is from the elements' crystals and molecules, whose runs had their own cutoff and k-meshes, with no correction. The electrons' responses are plain r²SCAN's. The spectrum is of independent electrons on a finer mesh, with the empty bands raised by HSE06's shift. Tauc's line is fitted where α is 30,000 to 200,000 per cm, and no gap is given where it ends well below the cells' lowest transitions. The index is at 633 nm, from ε∞ in a finite field, with that spectrum's dispersion.", "check_against_measurements": {"summary": "Against measurements on dense films and bulk glasses of oxides and oxynitrides, this method's mean error, and its root-mean-square error in a change, were: density 1% low and 5% (45 cases); Young's modulus 18% low and 21% (29 cases); index 1% high and 3% (34 cases); dielectric constant κ 3% low and 37% (76 cases); Tauc gap 13% low and 23% (31 cases, and 1 with no value). Over amorphous materials of all sorts, they were 1% high and 2% for 50 bond lengths, and 1% high and 13% for 53 coordination numbers. No formation energy or thermal conductivity was compared.", "properties": {"density": {"bar": "met", "least_change_taken_as_resolved": "12%"}, "Young's modulus": {"bar": "missed, with an error in a change of 21% (23% among films), against a bar of 11% and 64% for predicting no change", "least_change_taken_as_resolved": "26%"}, "refractive index": {"bar": "missed, with an error in a change of 4.1% among films, against a bar of 3.5% and 19% for predicting no change", "least_change_taken_as_resolved": "7%"}, "dielectric constant κ": {"bar": "missed, with an error in a change of 37% (45% among films), against a bar of 15% and 90% for predicting no change", "least_change_taken_as_resolved": "57%"}, "Tauc gap": {"bar": "missed, with an error in a change of 23%, against a bar of 9% and 39% for predicting no change", "least_change_taken_as_resolved": "26%"}, "mean bond length": {"bar": "missed, with an error in a change of 2.7% among films, against a bar of 2% and 22% for predicting no change", "least_change_taken_as_resolved": "4%"}, "mean coordination number": {"bar": "missed, with an error in a change of 13% (15% among films), against a bar of 10% and 69% for predicting no change", "least_change_taken_as_resolved": "17%"}}}, "known_limit": "In the comparison with measurements, five of nine films with much La or Zr had a calculated κ of 1.6 to 1.8 times the measured one, though two of LaLuO₃ had a third too little. So a rise in κ that comes from adding either may not be real.", "atoms_in_the_cell": {"O": 66, "Y": 12, "Zr": 24}, "density_g_per_cm3": 5.365, "youngs_modulus_gpa": 128.097, "mean_coordination": 6.417, "mean_bond_length_angstrom": 2.187, "formation_energy_ev_per_atom": -3.732, "static_dielectric_constant": 20.61, "refractive_index": 2.111, "tauc_gap_ev": 5.262, "bulk_modulus_gpa": 122.376, "shear_modulus_gpa": 48.319, "electronic_dielectric_constant": 4.314, "hse06_gap_between_levels_at_gamma_ev": 5.364, "failures": [], "structure_from_the_learned_potential": {"cubic_cell_side_angstrom": 11.016, "positions_angstrom": {"O": [[8.829, 9.209, 9.786], [0.542, 5.856, 0.706], [1.726, 7.471, 3.957], [10.065, 5.968, 3.331], [9.41, 10.208, 1.175], [7.278, 5.501, 6.856], [10.591, 9.455, 7.058], [6.961, 0.297, 4.501], [2.013, 2.054, 8.579], [7.017, 3.739, 9.185], [5.888, 3.606, 1.292], [2.023, 7.902, 6.711], [2.798, 2.677, 1.19], [10.427, 2.037, 7.045], [3.466, 5.154, 10.898], [3.466, 0.363, 10.824], [5.301, 3.978, 5.277], [7.382, 2.468, 6.537], [6.342, 8.92, 10.252], [4.153, 2.264, 3.934], [3.599, 8.585, 10.939], [0.825, 0.154, 0.877], [2.585, 6.687, 1.774], [4.767, 2.144, 7.127], [1.466, 10.368, 3.213], [0.661, 8.483, 9.459], [6.665, 9.036, 1.969], [1.675, 5.973, 8.642], [0.985, 8.661, 0.979], [10.761, 3.44, 9.397], [6.431, 0.956, 1.508], [7.296, 8.647, 4.602], [2.663, 10.51, 8.252], [4.474, 10.989, 5.152], [7.199, 0.58, 9.6], [10.253, 8.641, 3.115], [2.378, 4.275, 6.616], [3.832, 6.023, 5.304], [4.111, 8.818, 2.413], [6.189, 6.338, 10.625], [7.488, 8.361, 7.392], [3.879, 4.792, 3.017], [10.673, 0.482, 9.483], [10.673, 5.163, 6.952], [9.401, 6.244, 9.213], [7.243, 5.878, 4.192], [5.089, 10.548, 7.799], [9.783, 3.554, 4.793], [1.728, 2.224, 4.83], [8.683, 7.01, 0.726], [4.656, 8.47, 4.878], [8.232, 10.97, 7.156], [1.412, 4.578, 3.416], [9.755, 7.547, 5.747], [5.566, 6.572, 2.38], [9.572, 1.669, 2.82], [4.692, 2.466, 10.096], [7.039, 2.835, 3.712], [9.964, 10.672, 4.732], [4.671, 4.992, 8.336], [8.797, 2.398, 11.001], [4.532, 7.716, 7.491], [0.359, 3.437, 1.169], [3.835, 0.262, 2.385], [2.009, 10.489, 5.761], [8.741, 4.289, 1.888]], "Y": [[8.916, 1.622, 5.178], [6.143, 7.164, 6.01], [8.198, 7.39, 2.84], [9.073, 5.457, 5.539], [0.647, 8.916, 5.079], [7.464, 10.428, 0.414], [1.029, 1.957, 10.685], [9.784, 4.714, 10.913], [10.945, 7.236, 7.821], [2.034, 7.101, 10.526], [8.708, 1.966, 8.821], [0.712, 0.24, 7.516]], "Zr": [[10.678, 9.778, 10.545], [7.863, 2.465, 1.72], [2.755, 0.658, 4.199], [0.631, 3.612, 7.583], [5.286, 7.884, 0.787], [5.704, 1.783, 5.23], [2.69, 10.001, 1.203], [6.177, 3.937, 7.361], [3.574, 9.421, 6.792], [8.774, 9.369, 6.016], [4.538, 1.721, 1.028], [6.867, 10.045, 8.424], [5.954, 4.554, 3.328], [5.735, 9.801, 3.759], [3.018, 3.87, 4.727], [3.681, 7.012, 3.487], [0.516, 7.164, 2.378], [10.484, 3.921, 3.011], [3.159, 6.136, 7.291], [2.26, 4.583, 1.483], [10.539, 10.777, 2.674], [5.302, 4.494, 10.312], [7.97, 7.331, 9.958], [3.873, 1.153, 8.696]]}}, "structure_relaxed_by_dft": {"cubic_cell_side_angstrom": 11.01, "positions_angstrom": {"O": [[8.808, 9.222, 9.775], [0.537, 5.851, 0.693], [1.73, 7.475, 3.949], [10.061, 5.962, 3.321], [9.407, 10.199, 1.175], [7.278, 5.509, 6.867], [10.581, 9.445, 7.056], [6.959, 0.296, 4.519], [2.015, 2.056, 8.574], [7.021, 3.75, 9.193], [5.897, 3.59, 1.295], [2.015, 7.891, 6.706], [2.793, 2.669, 1.191], [10.423, 2.035, 7.039], [3.461, 5.151, 10.891], [3.495, 0.356, 10.813], [5.305, 3.988, 5.283], [7.384, 2.469, 6.545], [6.33, 8.924, 10.24], [4.155, 2.272, 3.931], [3.595, 8.571, 10.937], [0.833, 0.144, 0.855], [2.584, 6.678, 1.761], [4.773, 2.148, 7.137], [1.472, 10.364, 3.198], [0.652, 8.469, 9.45], [6.665, 9.038, 1.967], [1.674, 5.949, 8.637], [0.983, 8.651, 0.978], [10.748, 3.44, 9.395], [6.431, 0.94, 1.535], [7.288, 8.644, 4.6], [2.656, 10.503, 8.245], [4.473, 10.99, 5.15], [7.152, 0.593, 9.6], [10.255, 8.635, 3.105], [2.38, 4.273, 6.607], [3.818, 6.02, 5.29], [4.114, 8.811, 2.405], [6.188, 6.343, 10.61], [7.485, 8.349, 7.396], [3.886, 4.79, 3.004], [10.653, 0.479, 9.473], [10.67, 5.157, 6.948], [9.399, 6.238, 9.207], [7.248, 5.876, 4.203], [5.085, 10.544, 7.78], [9.778, 3.553, 4.797], [1.712, 2.234, 4.803], [8.669, 7.019, 0.717], [4.644, 8.476, 4.876], [8.236, 10.97, 7.17], [1.406, 4.596, 3.413], [9.745, 7.546, 5.729], [5.576, 6.567, 2.384], [9.579, 1.672, 2.827], [4.687, 2.48, 10.098], [7.041, 2.825, 3.726], [9.951, 10.654, 4.725], [4.671, 4.997, 8.33], [8.798, 2.367, 11.008], [4.532, 7.713, 7.483], [0.351, 3.435, 1.171], [3.837, 0.264, 2.387], [2.001, 10.491, 5.755], [8.718, 4.291, 1.899]], "Y": [[8.916, 1.62, 5.183], [6.141, 7.154, 5.995], [8.208, 7.39, 2.842], [9.067, 5.452, 5.543], [0.64, 8.907, 5.076], [7.464, 10.426, 0.414], [1.01, 1.961, 10.675], [9.76, 4.716, 10.906], [10.941, 7.225, 7.812], [2.03, 7.091, 10.516], [8.709, 1.946, 8.818], [0.709, 0.239, 7.511]], "Zr": [[10.67, 9.766, 10.543], [7.864, 2.451, 1.738], [2.751, 0.666, 4.194], [0.645, 3.609, 7.586], [5.294, 7.881, 0.787], [5.699, 1.786, 5.242], [2.698, 9.996, 1.198], [6.182, 3.936, 7.365], [3.576, 9.417, 6.775], [8.762, 9.367, 6.023], [4.551, 1.728, 1.036], [6.86, 10.04, 8.427], [5.965, 4.553, 3.326], [5.736, 9.809, 3.753], [3.019, 3.884, 4.715], [3.674, 7.015, 3.476], [0.521, 7.15, 2.374], [10.477, 3.915, 3.015], [3.156, 6.131, 7.283], [2.255, 4.573, 1.479], [10.538, 10.766, 2.674], [5.298, 4.495, 10.309], [7.956, 7.331, 9.931], [3.878, 1.14, 8.704]]}}, "run_times": ["melt and quench on the learned potential PET-MAD-S 1.6 (with VASP's single points, to correct its pressure), 6 runs (102 atoms): 3,459 to 13,391 s each on 4 vCPUs (AMD EPYC, Intel Xeon).", "r²SCAN+rVV10 relaxation in VASP, 6 runs (102 atoms): 459 to 860 s each on 16 vCPUs (AMD EPYC).", "r²SCAN response to a field in VASP, 4 runs (102 atoms): 1,248 to 3,194 s each on 16 vCPUs (AMD EPYC, Intel Xeon).", "r²SCAN+rVV10 force constants in VASP, 4 runs (102 atoms): 544 to 1,211 s each on 16 vCPUs (AMD EPYC, Intel Xeon).", "r²SCAN+rVV10 elastic constants in VASP, 6 runs (102 atoms): 848 to 1,456 s each on 16 vCPUs (AMD EPYC, Intel Xeon).", "HSE06 levels in VASP, 4 runs (102 atoms): 233 to 412 s each on 16 vCPUs (Intel Xeon).", "r²SCAN optical spectrum in VASP, 4 runs (102 atoms): 606 to 1,803 s each on 16 vCPUs (AMD EPYC, Intel Xeon)."]}